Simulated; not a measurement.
{"material": "amorphous SiO₂/largely crystalline HfO₂ with an oxide layer of 75% Sc and 25% Ge", "family": "dipole layers between amorphous silica and largely crystalline hafnia", "design": {"dopant": "Ge", "codopant": "Sc", "share": 75}, "added_cations_1e14_per_cm2": {"Ge": 1.81, "Sc": 5.44}, "method": "Learned potentials made this structure. NEP89 quenched the two films, and PET-MAD relaxed them, and then, with every mass set to 25 u, melted the middle of the stack at 5000 K, held it at 3200 K for 4.5 ps, cooled it to 1400 K in 9 ps and then to 100 K, and relaxed it. r²SCAN at 500 eV (PAW, Γ point, dipole correction) then relaxed it for up to 12 steps, towards 0.12 eV/Å. Atoms tagged 0 stayed where the potentials put them, and those tagged 2 moved as one body. The undoped stacks' and crystalline oxides' values were calculated beforehand in the DFT code, with the same PAW files. A threshold shift is the vacuum step of a blank, which is the same stack with a layer of HfO₂, less this stack's.", "check_against_measurements": "This method missed its check: for six elements, differences between mean shifts were 0.32 V off, where 0.25 was allowed and predicting no change gives 0.44. That supports a large change's direction, and not its size. The other quantities are unchecked. No measured shift was compared for Ge. Measured with Sc alone, in other stacks: −0.05 V for a whole film of its oxide, with fixed charge taken out (Adachi et al., ECS Transactions 11(4), 157, 2007).", "limits": "There is no silicon channel, gate metal or fixed charge, and the layer was put at the interface by hand. The potentials have no explicit long-range electrostatics. PET-MAD's energies favour large dipoles more than r²SCAN's do, so it probably exaggerates differences between layers. The slab's free faces can set its gap. The melt's height is fixed by an assumed volume for each oxide, which the added thickness mostly repeats.", "note": "This is one small glass. Its step scatters from glass to glass by 0.6 to 1.2 V, depending on the layer, so only the mean of many is a prediction. A state's shares are as the DFT code divides it among the atoms, and another division would give other shares.", "zero_of_the_shifts": "The blank only adds HfO₂ to HfO₂, which should shift nothing, yet its vacuum step lies 0.26 ± 0.05 V from that of the stack with no layer, for an unknown cause. So the zero of these shifts is unsure by about that much, and those from the blank were mostly more negative than the measured ones. This layer's mean shift is negative from the blank and positive from the stack with no layer, so the calculation doesn't show which way it moves a threshold.", "threshold_shift_of_all_cells_V": {"mean": -0.05, "standard_error": 0.074, "cells": 128, "mean_from_the_stack_with_no_layer": 0.215}, "r2SCAN": {"vacuum_step_hafnia_less_silica_eV": -0.603, "slab_gap_eV": 3.986, "highest_filled_state_shares": {"Si": 0.0, "O": 0.96, "Hf": 0.04, "Sc": 0.0, "Ge": 0.0}, "lowest_empty_state_shares": {"Si": 0.0, "O": 0.35, "Hf": 0.31, "Sc": 0.34, "Ge": 0.0}, "threshold_shift_V": -0.664, "largest_force_left_eV_per_angstrom": 0.074, "dopants": {"Ge": {"effective_coordination_number": 3.9, "oxygen_bond_angstrom": 1.752, "share_of_its_oxygens_on_Si": 0.12, "share_of_its_oxygens_on_Hf": 0.5}, "Sc": {"effective_coordination_number": 4.97, "oxygen_bond_angstrom": 2.067, "share_of_its_oxygens_on_Si": 0.26, "share_of_its_oxygens_on_Hf": 0.7}}, "Si_O_Si_bridges": 44, "oxygens_on_one_Si": 8, "O_O_bonds": 0}, "structure_from_the_learned_potentials": {"cell_angstrom": [10.5, 10.5, 29.0], "elements": "Si O Si O O O O O O Si O O Si O O O Si O O O Si O O O Si O O O O O Si O Si Si Si Si Si Si O O O O O Si Si O O O Si O O Si O Si Si O O Si O Si O O O O Si O O O O O Si O O O O Hf O O O O Hf O O Hf O Hf Hf O O O O O Hf O Hf O Hf O Hf Hf Hf O Hf O Hf O Hf O Hf O O Hf O O Hf O Hf O O O O O O Hf Hf Hf Hf O O O O Hf O O O O O O O O O Hf O O O O Sc O Sc O O Sc O O Sc O Ge O Sc Sc Ge O O O O", "tags": "110101100111101110000000111110101111000111001001001010011001101110010001122221121222121211112112111212122211222112112211121112211222222211112212111111111111111111111", "positions_angstrom": [[8.472, 4.64, 13.208], [2.036, 3.98, 13.384], [9.562, 9.841, 6.607], [9.329, 5.945, 12.51], [8.583, 8.67, 5.999], [2.127, 1.649, 12.151], [3.582, 9.481, 12.509], [3.155, 3.699, 8.162], [9.185, 4.072, 5.903], [5.462, 2.406, 11.704], [2.597, 0.315, 9.903], [10.134, 8.366, 11.9], [7.992, 7.952, 9.711], [2.905, 9.26, 7.895], [4.556, 9.228, 10.025], [8.16, 2.013, 10.362], [3.027, 9.325, 9.473], [1.441, 1.63, 7.598], [7.373, 2.01, 6.082], [2.531, 6.176, 7.612], [7.741, 3.559, 6.534], [5.068, 5.57, 7.892], [2.299, 7.861, 5.672], [6.284, 1.317, 8.354], [1.566, 1.257, 10.689], [1.354, 2.667, 9.886], [9.229, 6.905, 9.873], [6.757, 2.003, 12.58], [8.876, 0.425, 12.358], [8.574, 0.166, 7.624], [9.597, 9.86, 11.339], [7.752, 3.458, 8.189], [2.406, 6.658, 10.869], [7.013, 2.493, 9.289], [8.272, 1.902, 12.004], [4.706, 9.96, 11.478], [7.122, 0.737, 7.097], [2.515, 6.272, 5.995], [0.587, 4.054, 7.618], [0.899, 6.056, 10.932], [5.868, 3.134, 10.288], [3.378, 5.669, 10.003], [2.121, 0.061, 5.694], [1.067, 1.28, 6.029], [6.559, 7.894, 12.236], [4.037, 5.784, 5.518], [10.129, 0.573, 5.695], [2.209, 8.098, 10.129], [3.575, 5.255, 8.447], [0.416, 9.106, 7.119], [9.054, 3.195, 12.667], [7.108, 8.424, 6.698], [5.44, 6.954, 12.913], [5.492, 5.781, 6.332], [1.964, 9.177, 6.569], [8.522, 9.412, 10.198], [2.879, 6.787, 12.384], [1.657, 3.068, 8.334], [7.347, 8.009, 8.258], [2.829, 2.609, 13.241], [6.946, 7.342, 10.792], [6.373, 9.893, 6.539], [4.39, 3.214, 12.681], [4.737, 1.046, 11.298], [10.038, 6.812, 11.272], [0.985, 2.749, 5.32], [1.237, 5.369, 5.447], [0.271, 0.286, 10.754], [6.233, 7.219, 6.066], [6.572, 4.59, 6.006], [0.334, 4.105, 6.017], [6.113, 9.444, 12.09], [7.687, 0.107, 15.142], [2.282, 8.187, 21.86], [0.519, 3.254, 23.675], [4.031, 7.074, 22.146], [5.777, 5.667, 21.66], [1.299, 9.589, 19.47], [4.024, 1.887, 20.038], [7.536, 0.447, 23.611], [1.436, 4.096, 17.886], [4.027, 3.258, 23.673], [0.526, 0.445, 23.617], [4.025, 1.823, 22.148], [6.923, 4.74, 12.83], [0.531, 7.071, 22.153], [9.834, 10.077, 19.671], [7.523, 3.256, 23.67], [5.192, 0.698, 15.894], [10.276, 4.218, 19.088], [3.367, 0.145, 17.779], [7.951, 7.815, 15.789], [9.274, 4.406, 23.248], [0.61, 6.891, 19.99], [5.682, 2.998, 19.501], [2.27, 0.41, 21.663], [9.349, 6.106, 19.473], [5.41, 8.67, 14.899], [7.001, 0.892, 16.838], [2.273, 4.406, 23.248], [2.262, 7.61, 18.937], [5.775, 2.938, 21.853], [8.929, 2.65, 18.915], [4.024, 5.697, 23.614], [0.521, 1.82, 22.146], [4.038, 8.506, 23.674], [7.648, 4.771, 16.726], [3.993, 7.262, 20.055], [5.776, 4.407, 23.242], [7.531, 8.506, 23.672], [5.782, 8.19, 21.851], [4.361, 5.689, 16.949], [0.932, 6.755, 14.776], [9.274, 5.666, 21.667], [2.337, 0.85, 19.416], [0.56, 4.25, 16.239], [9.284, 9.659, 23.244], [9.285, 8.188, 21.859], [8.876, 0.642, 18.282], [4.755, 4.641, 18.889], [7.538, 4.251, 18.94], [0.536, 8.503, 23.68], [2.767, 8.944, 15.234], [3.746, 7.943, 13.753], [3.721, 1.909, 16.554], [7.527, 1.822, 22.142], [5.784, 9.656, 23.243], [9.169, 8.401, 18.94], [7.423, 1.96, 20.042], [5.779, 0.414, 21.66], [7.522, 5.699, 23.62], [7.531, 7.073, 22.147], [4.028, 0.447, 23.616], [2.272, 2.934, 21.863], [9.28, 0.413, 21.656], [2.268, 5.662, 21.664], [2.074, 2.212, 17.94], [1.169, 8.093, 17.348], [3.275, 3.963, 16.459], [3.963, 7.633, 17.5], [0.525, 5.695, 23.625], [2.283, 9.656, 23.248], [6.464, 9.569, 17.559], [9.273, 2.941, 21.854], [6.277, 6.309, 17.599], [7.777, 8.139, 13.323], [9.435, 7.22, 14.432], [3.764, 6.122, 14.962], [7.636, 7.911, 17.773], [8.176, 2.771, 16.978], [8.914, 6.129, 17.521], [5.249, 5.03, 13.766], [0.359, 1.548, 19.924], [5.553, 2.257, 17.702], [4.488, 9.363, 16.673], [7.519, 6.914, 20.004], [1.171, 8.333, 15.664], [10.239, 8.978, 14.96], [5.652, 6.26, 19.64], [1.884, 5.002, 14.989], [7.127, 9.018, 14.807], [5.899, 4.696, 15.65], [2.445, 5.767, 18.083], [3.063, 1.877, 14.654], [8.654, 5.081, 14.785]]}, "structure_after_r2SCAN": {"cell_angstrom": [10.5, 10.5, 29.0], "elements": "Si O Si O O O O O O Si O O Si O O O Si O O O Si O O O Si O O O O O Si O Si Si Si Si Si Si O O O O O Si Si O O O Si O O Si O Si Si O O Si O Si O O O O Si O O O O O Si O O O O Hf O O O O Hf O O Hf O Hf Hf O O O O O Hf O Hf O Hf O Hf Hf Hf O Hf O Hf O Hf O Hf O O Hf O O Hf O Hf O O O O O O Hf Hf Hf Hf O O O O Hf O O O O O O O O O Hf O O O O Sc O Sc O O Sc O O Sc O Ge O Sc Sc Ge O O O O", "tags": "110101100111101110000000111110101111000111001001001010011001101110010001122221121222121211112112111212122211222112112211121112211222222211112212111111111111111111111", "positions_angstrom": [[8.408, 4.716, 13.172], [2.046, 4.106, 13.257], [9.562, 9.841, 6.607], [9.278, 6.004, 12.471], [8.583, 8.67, 5.999], [2.109, 1.69, 12.137], [3.575, 9.555, 12.414], [3.155, 3.699, 8.162], [9.185, 4.072, 5.903], [5.441, 2.464, 11.661], [2.559, 0.323, 9.898], [10.128, 8.408, 11.874], [7.995, 7.984, 9.707], [2.905, 9.26, 7.895], [4.561, 9.279, 9.963], [8.143, 2.035, 10.364], [3.016, 9.344, 9.468], [1.441, 1.63, 7.598], [7.373, 2.01, 6.082], [2.531, 6.176, 7.612], [7.741, 3.559, 6.534], [5.068, 5.57, 7.892], [2.299, 7.861, 5.672], [6.284, 1.317, 8.354], [1.545, 1.28, 10.687], [1.342, 2.688, 9.879], [9.238, 6.946, 9.85], [6.714, 2.037, 12.557], [8.854, 0.471, 12.357], [8.574, 0.166, 7.624], [9.574, 9.905, 11.339], [7.752, 3.458, 8.189], [2.402, 6.673, 10.864], [7.003, 2.505, 9.285], [8.239, 1.944, 12.008], [4.708, 10.037, 11.401], [7.122, 0.737, 7.097], [2.515, 6.272, 5.995], [0.587, 4.054, 7.618], [0.891, 6.087, 10.943], [5.869, 3.197, 10.254], [3.368, 5.672, 9.999], [2.121, 0.061, 5.694], [1.067, 1.28, 6.029], [6.546, 7.988, 12.197], [4.037, 5.784, 5.518], [10.129, 0.573, 5.695], [2.214, 8.107, 10.116], [3.575, 5.255, 8.447], [0.416, 9.106, 7.119], [8.995, 3.254, 12.673], [7.108, 8.424, 6.698], [5.43, 7.067, 12.893], [5.492, 5.781, 6.332], [1.964, 9.177, 6.569], [8.508, 9.449, 10.19], [2.898, 6.823, 12.366], [1.657, 3.068, 8.334], [7.347, 8.009, 8.258], [2.798, 2.707, 13.182], [6.943, 7.377, 10.781], [6.373, 9.893, 6.539], [4.365, 3.264, 12.625], [4.725, 1.119, 11.199], [10.03, 6.854, 11.259], [0.985, 2.749, 5.32], [1.237, 5.369, 5.447], [0.239, 0.334, 10.746], [6.233, 7.219, 6.066], [6.572, 4.59, 6.006], [0.334, 4.105, 6.017], [6.12, 9.54, 12.008], [7.63, 0.264, 15.07], [2.158, 8.348, 21.759], [0.395, 3.415, 23.574], [3.907, 7.235, 22.045], [5.652, 5.828, 21.56], [1.191, 9.745, 19.38], [3.906, 2.061, 19.938], [7.411, 0.608, 23.51], [1.34, 4.254, 17.766], [3.903, 3.419, 23.572], [0.401, 0.606, 23.516], [3.9, 1.984, 22.047], [6.864, 4.796, 12.772], [0.407, 7.232, 22.052], [9.728, 10.21, 19.59], [7.399, 3.418, 23.57], [5.119, 0.859, 15.807], [10.181, 4.369, 18.964], [3.295, 0.297, 17.716], [7.89, 7.964, 15.726], [9.149, 4.568, 23.147], [0.505, 7.036, 19.884], [5.574, 3.164, 19.427], [2.145, 0.572, 21.562], [9.246, 6.246, 19.381], [5.372, 8.824, 14.821], [6.922, 1.051, 16.758], [2.149, 4.567, 23.147], [2.148, 7.771, 18.837], [5.651, 3.099, 21.752], [8.846, 2.782, 18.843], [3.899, 5.859, 23.513], [0.397, 1.981, 22.045], [3.913, 8.667, 23.574], [7.549, 4.91, 16.678], [3.866, 7.434, 19.961], [5.652, 4.569, 23.141], [7.406, 8.668, 23.572], [5.657, 8.352, 21.75], [4.271, 5.849, 16.873], [0.89, 6.898, 14.718], [9.15, 5.828, 21.566], [2.224, 1.011, 19.32], [0.494, 4.382, 16.106], [9.16, 9.82, 23.143], [9.16, 8.349, 21.758], [8.763, 0.78, 18.216], [4.659, 4.809, 18.806], [7.453, 4.407, 18.85], [0.412, 8.664, 23.579], [2.714, 9.099, 15.134], [3.718, 8.06, 13.706], [3.655, 2.062, 16.514], [7.402, 1.984, 22.041], [5.66, 9.817, 23.142], [9.086, 8.543, 18.854], [7.307, 2.127, 19.95], [5.654, 0.575, 21.56], [7.398, 5.86, 23.519], [7.407, 7.235, 22.046], [3.903, 0.608, 23.515], [2.148, 3.096, 21.762], [9.155, 0.574, 21.555], [2.143, 5.823, 21.564], [1.968, 2.363, 17.847], [1.088, 8.311, 17.243], [3.186, 4.114, 16.389], [3.887, 7.79, 17.413], [0.401, 5.856, 23.524], [2.158, 9.817, 23.147], [6.385, 9.726, 17.462], [9.149, 3.102, 21.753], [6.188, 6.464, 17.506], [7.761, 8.267, 13.271], [9.372, 7.311, 14.407], [3.705, 6.248, 14.888], [7.549, 8.065, 17.702], [8.098, 2.912, 16.906], [8.822, 6.28, 17.427], [5.186, 5.132, 13.7], [0.231, 1.708, 19.825], [5.47, 2.42, 17.629], [4.424, 9.528, 16.598], [7.409, 7.08, 19.9], [1.106, 8.51, 15.554], [10.167, 9.107, 14.825], [5.537, 6.451, 19.541], [1.836, 5.128, 14.874], [7.092, 9.17, 14.734], [5.815, 4.814, 15.577], [2.331, 5.939, 17.954], [2.999, 2.023, 14.616], [8.564, 5.196, 14.736]]}, "run_times": ["melt and quench of 2 cells with the learned potential PET-MAD, 64 runs (165 atoms): 1,991 to 5,880 s each on 4 vCPUs (AMD EPYC, Intel Xeon).", "r²SCAN relaxation, 128 runs (165 atoms): 129 to 1,307 s each on 16 vCPUs (AMD EPYC, Intel Xeon).", "HSE06 single point, 4 runs (165 atoms): 437 to 1,139 s each on 16 vCPUs (AMD EPYC, Intel Xeon)."]}